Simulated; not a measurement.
{"formula": "MnPt4CuGa2", "space_group": "P4/mmm", "property": "magnetocrystalline anisotropy and orbital moments", "method": {"name": "r²SCAN with spin–orbit coupling, in the projected form, by second variation, summed by tetrahedra", "program": "dft", "known_error": "On 20 ferromagnetic metals in our tests, given their measured structures and orders, it had the measured easy direction for 16 and the anisotropy constant within a factor of two for 10, but another order can reverse its sign. r²SCAN has no unique form for spins that can tilt. On 60 random magnets with small cells, in the DFT code but with smearing, older PAW data and coarser k-meshes, the spin–orbit part in its multicollinear form, which we trust less, differed from the projected form's by a median of 21%, and had the other sign for 6. In the projected form, second variation came within 10% of self-consistent runs for 56 of the 58 of those that had both."}, "notes": ["With so heavy an element, second variation can be a third off a self-consistent result.", "The anisotropy is for 0 K, and includes the dipolar energy. We haven't tested the orbital moments against measurements.", "The remaining notes are on the crystal's structure and ground state.", "r²SCAN can give a metal moments that are too large, or that the real one lacks, and can choose the wrong order."], "values": {"anisotropy_constant_MJ_per_m3": 3.37, "anisotropy_energy_meV_per_magnetic_atom": 2.4, "easy_axis": "c", "direction_is_clear_of_the_k_point_error": true, "orbital_moments_μB": {"spins along c": {"Mn": 0.024}, "spins along a": {"Mn": 0.034}}}, "structure": {"cell": {"a": 4.509, "c": 5.653}, "sites": [["Mn", "1a", 0, 0, 0], ["Pt", "4i", 0, 0.5, 0.2513], ["Cu", "1d", 0.5, 0.5, 0.5], ["Ga", "1b", 0, 0, 0.5], ["Ga", "1c", 0.5, 0.5, 0]], "relaxed_in": "r²SCAN", "starting_structure": "a calculated one from the Open Quantum Materials Database"}, "ground_state": {"method": "r²SCAN", "program": "dft", "energy_above_hull_meV_per_atom": 53, "magnetic_order": "antiferromagnetic"}, "notes_on_the_results": {"notes": ["In the calculated order, spins are opposed in all of the Mn–Mn pairs at 4.51 Å and in all at 5.65 Å. The real crystal's pattern can be another.", "Spin–orbit coupling is added to the collinear state by second variation. In r²SCAN the spin moments within atomic spheres are Mn ±3.97 μB.", "The easy axis is c. Spins at right angles to it, along a, cost 2.42 meV per magnetic atom more, so K = 3.37 MJ/m³, to within about 0.08 from the k-points and how they are summed.", "In meV per magnetic atom, the energy along a less that along c is made of +2.38 from spin–orbit coupling in second variation with smearing, +0.03 from removing the smearing and +0.01 from the dipolar fields between the atoms (without a sample's shape). Half the change in each element's spin–orbit energy is Mn +0.03, Pt +2.13, Cu +0.08, Ga −0.06. That splits what two elements cause together equally between them, and would add up to the first part if second order were exact.", "Orbital moments are means over a site's atoms, projected on orthogonalised (Löwdin) atomic orbitals, in second variation, and positive where parallel to the atom's spin.", "The dipolar part is summed over the spin density of the run without spin–orbit coupling. It leaves out each atom's field on itself, taking an atom to be all the points that lie nearest to it.", "In its projected form, r²SCAN sees the spin density only along the direction that is being tested, so a tilt of the spins away from that direction has no exchange field.", "The finest k-mesh has 1,728 points. The directions' energies are summed on it by tetrahedra, which have no smearing but converge more slowly with the k-mesh. The density, the spin and orbital moments and the elements' shares have a Gaussian smearing of 0.1 eV. The PAW data and the cutoff, of 627 eV, are the defaults of the DFT code."]}, "run_times": {"this_property": ["r²SCAN single point (16 atoms, 6×6×6 k-mesh, spin-polarised): 91 s on 8 vCPUs (Intel Xeon).", "NumPy and SciPy, dipolar sum over the spin density: 25 s on 8 vCPUs (Intel Xeon).", "r²SCAN single point with force-theorem magnetic anisotropy, continued from the converged state (16 atoms, 6×6×6 k-mesh, 12×12×12 k-mesh for the non-self-consistent bands, spin-polarised): 5.1 min on 8 vCPUs (Intel Xeon).", "Together these used 56 vCPU-minutes."]}}